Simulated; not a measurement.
{"formula": "Y2PtCuAl4", "space_group": "Amm2", "property": "Bader charges", "method": {"name": "r²SCAN, with Bader's analysis of the density", "program": "our DFT code", "known_error": "In our tests on over 100 crystals, our DFT code's and VASP's mean charges of an element differed by 0.01 e in the median, and by about 0.3 e at most, in perchlorates, where our DFT code's match a calculation with all the electrons."}, "notes": ["Sites are numbered by element in the order of the structure's list, and are given only where an element's atoms differ by 0.05 e or more.", "A Bader charge is not an oxidation state: in a salt it's usually smaller, and in an alloy it also counts how the atoms share the space.", "Our own script averages the atoms' charges, and gives any maximum of the density on a bond between two like atoms of a non-metal or metalloid to those atoms.", "Electrons between the atoms, as in an electride, count as an atom's unless the density has a maximum there.", "The values leave out spin–orbit coupling."], "values": {"mean_charges_e": {"Y": 1.6, "Pt": -4.06, "Cu": -2.36, "Al": 0.8}, "charges_of_unlike_sites_e": {"Y1": 1.64, "Y2": 1.56, "Al1": 0.99, "Al2": 0.61}, "mean_basin_volumes_Å3": {"Y": 15.9, "Pt": 35.9, "Cu": 24.9, "Al": 13.9}}, "structure": {"cell": {"a": 6.826, "b": 4.224, "c": 10.264}, "sites": [["Y", "2a", 0, 0, 0], ["Y", "2b", 0.5, 0, 0.1388], ["Pt", "2a", 0, 0, 0.2811], ["Cu", "2b", 0.5, 0, 0.8593], ["Al", "4c", 0.1986, 0, 0.7179], ["Al", "4c", 0.3069, 0, 0.4246]], "relaxed_in": "r²SCAN", "starting_structure": "a calculated one from the Open Quantum Materials Database"}, "ground_state": {"method": "r²SCAN", "program": "our DFT code", "energy_above_hull_meV_per_atom": 6, "magnetic_order": "none"}, "run_times": {"this_property": ["Our DFT code, r²SCAN single point with Bader charges (8 atoms, 576 k-points): 36 s on 4 vCPUs (AMD EPYC)."]}}